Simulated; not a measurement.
{"formula": "ZnGeN2", "space_group": "I-42d", "property": "lattice thermal conductivity", "of": {"temperature_K": 300}, "method": {"name": "the phonons' Boltzmann equation with three-phonon, four-phonon and isotope scattering, and wave-like tunnelling between branches, on forces from r²SCAN", "program": "The DFT code, phono3py 4.13 and FourPhonon 1.3, with our own scripts for the force constants", "known_error": "In our test of r²SCAN near 300 K on 44 crystals that are bonded in three dimensions, it lay typically 13% above single crystals' measured values and 50% above polycrystals', and one in ten was off by a factor of 2."}, "notes": ["The crystal is taken as perfectly ordered, and any mixing of its elements on one kind of site, as in a solid solution, would usually lower the conductivity, and greatly if their masses differ widely.", "The conductivity is a mean over directions, for the perfect lattice as it is at 0 K, whether or not that survives to this temperature.", "The force constants were fitted to the forces in 140 randomly displaced supercells, with Born charges found by perturbation theory with r²SCAN.", "The strongest bonds set the cubic forces' share, which says little of a loosely held atom.", "The carriers' medians are weighted by the heat that each mode carries, and that of the free path needn't be the product of the other two. These medians follow whichever modes still carry the heat, so more scattering can raise them.", "Branches are counted from the lowest at each wavevector.", "The phonons' mesh has 1,210 wavevectors, and a listed mode's share of the heat is that of all its equivalent wavevectors together. The modes nearest Γ also stand for the longer waves that the mesh misses, so their shares, and those of the lowest frequencies, depend on the mesh.", "Tunnelling between branches is in the conductivity, and is left out of the shares of the heat and of the medians.", "The grains' walls are taken to scatter every phonon. The values by axis within one grain have the bulk crystal's tunnelling.", "Wavevectors q are in the reciprocal axes of the conventional cell.", "The remaining notes are on the crystal's structure and ground state.", "The gap in r²SCAN is typically 20 to 30% too narrow, by our tests."], "values": {"conductivity_W_per_m_K": 64, "conductivity_by_axis_W_per_m_K": {"a": 62, "b": 62, "c": 69}, "isotopically_pure_conductivity_W_per_m_K": 70, "conductivity_in_100_nm_grains_W_per_m_K": 19, "conductivity_by_axis_within_one_100_nm_grain_W_per_m_K": {"a": 19, "b": 19, "c": 20}, "frequency_below_which_heat_is_carried_in_100_nm_grains_cm-1": {"50%": 115, "90%": 231}, "percent_of_heat_by_the_lowest_three_branches_in_100_nm_grains": 70, "lattice_thermal_diffusivity_mm2_per_s": 25, "isochoric_heat_capacity_MJ_per_m3_K": 2.59, "heat_carriers": {"median_free_path_nm": 310, "median_speed_km_per_s": 4.1, "median_lifetime_ps": 74, "percent_of_heat_capacity_that_carries_half_the_heat": 0.95}, "frequency_below_which_heat_is_carried_cm-1": {"50%": 79, "90%": 166}, "percent_of_heat_by_frequency_cm-1": {"0 to 50": 23, "50 to 75": 20, "75 to 100": 25, "100 to 125": 15, "125 to 150": 6, "150 to 175": 2, "175 to 200": 2, "200 to 225": 3, "over 225": 5}, "percent_of_heat_by_branch": {"1": 37, "2": 29, "3": 23, "4": 0, "5": 1, "6": 1, "7 to 24": 9}, "modes_that_carry_the_most_heat": [{"branch": 3, "at": "q = (1/11, 0, 0)", "equivalent_wavevectors": 4, "frequency_cm-1": 45, "speed_km_per_s": 6.7, "lifetime_ps": 250, "percent_of_heat": 4.6}, {"branch": 3, "at": "q = (1/11, 0, 1/5)", "equivalent_wavevectors": 8, "frequency_cm-1": 76, "speed_km_per_s": 7.2, "lifetime_ps": 110, "percent_of_heat": 4.4}, {"branch": 2, "at": "q = (1/11, 0, 0)", "equivalent_wavevectors": 4, "frequency_cm-1": 33, "speed_km_per_s": 4.7, "lifetime_ps": 430, "percent_of_heat": 3.9}, {"branch": 1, "at": "q = (1/11, 0, 0)", "equivalent_wavevectors": 4, "frequency_cm-1": 29, "speed_km_per_s": 4.4, "lifetime_ps": 390, "percent_of_heat": 3.1}, {"branch": 1, "at": "q = (1/11, 0, 1/5)", "equivalent_wavevectors": 8, "frequency_cm-1": 31, "speed_km_per_s": 3.1, "lifetime_ps": 320, "percent_of_heat": 2.4}, {"branch": 3, "at": "q = (0, 0, 1/5)", "equivalent_wavevectors": 2, "frequency_cm-1": 50, "speed_km_per_s": 6.5, "lifetime_ps": 210, "percent_of_heat": 2.2}, {"branch": 3, "at": "q = (1/11, 1/11, 0)", "equivalent_wavevectors": 4, "frequency_cm-1": 68, "speed_km_per_s": 7.1, "lifetime_ps": 120, "percent_of_heat": 2.1}, {"branch": 1, "at": "q = (0, 0, 1/5)", "equivalent_wavevectors": 2, "frequency_cm-1": 37, "speed_km_per_s": 4.7, "lifetime_ps": 390, "percent_of_heat": 2.1}], "heat_capacity_weighted_anharmonic_linewidth_percent_of_frequency": 0.65, "cubic_forces_at_classical_thermal_displacements_percent_of_harmonic": 14, "four_phonon_percent_of_heat_carrying_phonons_scattering": 4, "tunnelling_percent_of_conductivity": 1}, "structure": {"cell": {"a": 4.552, "c": 8.742}, "sites": [["Zn", "4a", 0, 0, 0], ["Ge", "4b", 0, 0, 0.5], ["N", "8d", 0.2823, 0.25, 0.125]], "relaxed_in": "r²SCAN", "starting_structure": "a calculated one from the Alexandria database"}, "ground_state": {"method": "r²SCAN", "program": "dft", "energy_above_hull_meV_per_atom": 6, "magnetic_order": "none"}, "notes_on_the_results": {"notes": ["The conductivity would be 4% higher without four-phonon scattering, and 1% lower in the relaxation-time approximation.", "Our own correction for the longest sound waves, which phono3py's mesh samples poorly, gives 14% of the conductivity.", "By the fitted force constants, the lowest optical mode at Γ is 171 cm⁻¹, moving the atoms mostly perpendicular to c, with 86% of its kinetic energy on Zn; and the lowest mode of the waves that double the cell, at q = (1/2, 0, 1/2), is 122 cm⁻¹, with 53% of its kinetic energy on Ge, 35% on Zn and 12% on N.", "A separate calculation of its harmonic spectrum, by frozen waves, found no imaginary mode at its own wavevectors.", "The remaining notes are on the crystal's structure and ground state.", "The crystal lies 6 meV per atom above another structure of this formula, a measured one (COD 1528213) in space group Pna2_1."]}, "run_times": {"this_property": ["Drawing of randomly displaced supercells: 2 s on 4 vCPUs (AMD EPYC).", "r²SCAN single point, 142 runs: from 7 s (24 atoms, 12 k-points) to 24 s (40 atoms, 12 k-points) on 4 vCPUs (AMD EPYC), summing to 33 min.", "r²SCAN single point, 2 runs (40 atoms, 16 k-points): 9 to 11 s each on 16 vCPUs (AMD EPYC).", "r²SCAN DFPT permittivity and Born charges with their ground state (8 atoms, 147 k-points, further k-points of its own for the field's response): 24 s on 4 vCPUs (AMD EPYC).", "phono3py and FourPhonon, phonon Boltzmann transport with three-phonon scattering and randomly sampled four-phonon processes, after a fit of force constants to given forces (8 atoms, 1,210 three-phonon q-points): 3.4 min on 16 vCPUs (AMD EPYC).", "Together these used 3.2 vCPU-hours."]}}